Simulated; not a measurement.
{"formula": "HgBeO2", "space_group": "I-42d", "property": "lattice thermal conductivity", "of": {"temperature_K": 300}, "method": {"name": "harmonic phonons by finite displacements in r²SCAN", "program": "Our DFT code for the forces and phonopy 4.13 for the interpolation, with our own scripts for the force constants and sums", "known_error": "In our tests of r²SCAN, 11 of 136 crystals with a measured structure had an imaginary mode, and in 7 crystals whose lowest mode was at 20i to 73i cm⁻¹, VASP's lay within 9 cm⁻¹ of it."}, "notes": ["The values leave out spin–orbit coupling."], "caution": "The crystal's structure or ground state is in some doubt; see the notes after the results.", "values": {"conductivity_W_per_m_K": null}, "structure": {"cell": {"a": 4.696, "c": 7.843}, "sites": [["Hg", "4a", 0, 0, 0], ["Be", "4b", 0, 0, 0.5], ["O", "8d", 0.3635, 0.25, 0.125]], "relaxed_in": "r²SCAN", "starting_structure": "a calculated one from the Alexandria database"}, "ground_state": {"method": "r²SCAN", "program": "our DFT code", "energy_above_hull_meV_per_atom": 148, "magnetic_order": "none"}, "notes_on_the_results": {"notes": ["No conductivity was calculated, since the Boltzmann equation needs every phonon to be real.", "There are imaginary modes at 1 of the 4 wavevectors that were calculated. The lowest calculated mode is 38i cm⁻¹ at Γ. It has 67% of its kinetic energy on O, 17% on Hg and 16% on Be, and moves the atoms mostly along c. So the crystal would distort at 0 K, unless zero-point motion prevents it. Heat can make such a structure stable, which harmonic phonons can't show.", "The remaining notes are on the crystal's structure and ground state.", "In r²SCAN, a gap as narrow as this crystal's is often half the real one, or less."]}, "run_times": {"this_property": ["Our DFT code, r²SCAN single point (8 atoms, 600 k-points): 12 s on 4 vCPUs (AMD EPYC).", "Our DFT code, r²SCAN single point, 31 runs: from 8 s (8 atoms, 600 k-points) to 24 s (16 atoms, 300 k-points) on 16 vCPUs (AMD EPYC), summing to 7.3 min.", "Our DFT code, r²SCAN DFPT permittivity and Born charges with their ground state (8 atoms, 432 k-points, further k-points of its own for the field's response): 42 s on 16 vCPUs (AMD EPYC).", "phonopy, phonon spectrum and thermal properties from given force constants (8 atoms): 3 s on 4 vCPUs (AMD EPYC).", "phonopy, phonon density of states from given force constants (8 atoms): 2 s on 4 vCPUs (AMD EPYC).", "Together these used 2.2 vCPU-hours."]}}